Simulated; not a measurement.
{"material": "amorphous Fe₈₃B₁₀Ni₇", "nominal_atomic_percent": {"B": 10.0, "Fe": 83.0, "Ni": 7.0}, "how_its_cells_were_made": "The learned potential PET-OMat-S 1.0 cooled 4 melts of about 100 atoms (starting temperature 2600 K) at 71 to 72 K/ps, with its pressure corrected to DFT's, to 45% of their starting temperature, and then to 300 K in a few ps. VASP, in r²SCAN at one k-point, with collinear spin from a ferromagnetic start, then relaxed each glass's atoms and volume at 0 K. So fast a quench leaves more disorder than a real glass has, and the composition may really crystallise or unmix.", "cell": "Number 1 of 4. One cell's values scatter about the glass's.", "atoms_in_the_cell": {"B": 10, "Fe": 83, "Ni": 7}, "structure": {"method": "A learned potential's quench, relaxed in r²SCAN by VASP.", "cubic_cell_side_angstrom": 10.432, "positions_angstrom": {"B": [[5.76, 5.36, 2.27], [8.78, 5.45, 1.8], [4.77, 1.14, 8.56], [6.24, 9.36, 10.37], [5.33, 0.22, 3.52], [0.17, 5.31, 9.66], [3.91, 7.53, 9.7], [2.64, 5.65, 1.45], [8.42, 8.62, 1.95], [6.95, 7.23, 5.29]], "Fe": [[6.05, 5.53, 8.25], [8.57, 6.05, 10.08], [2.15, 8.93, 8.84], [3.94, 0.59, 1.94], [5.73, 4.08, 3.91], [10.05, 2.37, 4.9], [9.93, 10.37, 4.91], [0.42, 5.74, 1.25], [7.64, 5.45, 6.34], [2.41, 5.59, 5.83], [3.75, 6.88, 7.82], [7.4, 9.81, 8.55], [10.39, 7.4, 9.05], [3.06, 7.65, 4.74], [3.84, 3.71, 5.27], [8.09, 8.37, 10.39], [5.28, 3.23, 9.27], [7.77, 5.69, 3.9], [2.87, 2.76, 8.86], [0.23, 1.26, 7.02], [6.27, 9.35, 2.05], [1.99, 7.78, 2.17], [7.78, 9.15, 6.12], [1.91, 1.47, 5.23], [9.36, 3.85, 0.47], [7.39, 3.98, 2.18], [2.05, 6.91, 10.28], [5.67, 0.84, 0.04], [6.23, 3.58, 6.58], [9.03, 3.25, 6.86], [1.19, 7.38, 6.87], [0.51, 8.19, 4.48], [0.93, 1.68, 2.93], [1.3, 5.97, 3.59], [9.6, 6.97, 2.87], [5.12, 5.95, 5.72], [5.66, 6.99, 3.55], [5.96, 7.41, 9.75], [8.04, 0.16, 0.91], [9.89, 4.11, 3.01], [9.03, 1.49, 8.91], [10.34, 8.2, 0.9], [7.24, 6.85, 1.66], [8.13, 1.07, 6.34], [3.62, 2.35, 3.4], [3.38, 0.6, 9.96], [6.76, 1.8, 8.18], [1.58, 9.62, 6.05], [1.63, 10.04, 1.04], [3.97, 5.33, 9.78], [1.9, 9.95, 3.54], [6.43, 4.94, 0.22], [4.8, 9.4, 8.76], [9.79, 5.44, 7.67], [1.89, 3.9, 2.22], [9.17, 7.21, 5.78], [10.27, 1.61, 0.71], [7.83, 3.13, 4.56], [1.61, 3.72, 4.43], [3.94, 4.48, 7.49], [4.48, 6.72, 1.31], [3.81, 0.13, 4.97], [7.85, 3.97, 8.75], [7.39, 2.48, 0.27], [9.85, 9.42, 7.45], [1.82, 4.25, 10.4], [1.75, 5.38, 8.26], [8.79, 1.88, 2.57], [4.33, 2.18, 6.89], [6.18, 1.82, 2.39], [4.35, 3.87, 1.35], [4.11, 8.84, 2.98], [7.5, 0.3, 3.98], [4.04, 9.0, 0.59], [10.05, 4.98, 5.28], [2.92, 0.49, 7.53], [5.68, 8.98, 4.86], [9.94, 9.94, 2.54], [3.7, 5.37, 3.38], [1.53, 3.39, 6.79], [1.14, 0.97, 9.2], [5.68, 0.1, 6.75], [6.0, 7.84, 7.17]], "Ni": [[9.95, 9.85, 9.77], [2.31, 2.05, 0.92], [3.77, 8.81, 6.61], [0.18, 3.3, 8.85], [7.91, 8.32, 3.84], [8.15, 7.41, 8.06], [5.7, 1.79, 4.87]]}}, "density": {"method": "The volume that VASP's r²SCAN gave after the learned potential's quench.", "known_error": "Against 31 measured amorphous metals it was 3% high on average, and its root-mean-square error in a change was 9%.", "g_per_cm3": 7.54}}